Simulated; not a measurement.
{"formula": "CaCu2Si", "space_group": "Cmcm", "property": "orbital make-up of the electronic states", "method": {"name": "r²SCAN, with Löwdin's projections of the states", "program": "our DFT code", "known_error": "In our tests on 61 crystals, our DFT code and VASP agreed within 0.05 eV on a centre and 1 point on a share nine times in ten, but another choice of orbitals often changes a share by 10 to 60% of itself, and typically moves a centre by 0.1 eV, or by 0.3 for an early metal's d and 0.7 for a metal's p."}, "notes": ["Our DFT code projects the states on free atoms' orbitals, made orthogonal by Löwdin's method, and our own script averages over energy, so counts and shares are approximate.", "A shell's centre is the mean energy of the middle 80% of its filled states, over all its element's atoms, and its marks are the means around their 10% and 90% points. Its count includes its share of the bonds, so a formally empty shell has one too.", "Energies are from the Fermi level, and states are counted down to −12 eV, or −17 for Si 3p. A shell may have gaps between its marks, so its centre is a mean and needn't be a level. Weight in a distant band can pull a mark far out, and the centre too.", "Densities of states are of both spins, and are converged to about 5%, except beside narrow peaks and in dips. Those at the Fermi level are averaged over about 0.1 eV, so beside a steep edge they take in its tail.", "The rest of the states lies in shells that aren't named, such as most elements' outer s, or in no orbital, as between the atoms. Most metals' empty p shells aren't projected on, so their neighbours' counts and shares take in part of that weight.", "The empty d shell of Ca is projected on for the shares, and not for the counts.", "The d shell of Ca is wide enough to take in part of the neighbours' states, so its weight at the Fermi level can be too high."], "structure": {"cell": {"a": 3.912, "b": 10.499, "c": 6.834}, "sites": [["Ca", "4c", 0, 0.0456, 0.25], ["Cu", "8f", 0, 0.3207, 0.0665], ["Si", "4c", 0, 0.7638, 0.25]], "relaxed_in": "r²SCAN", "starting_structure": "a calculated one from the Alexandria database"}, "values": {"filled_shells": {"Cu 3d": {"electrons_per_atom": 9.7, "centre_eV": -3.52, "lower_mark_eV": -4.7, "upper_mark_eV": -2.6}, "Si 3p": {"electrons_per_atom": 3.8, "centre_eV": -3.39, "lower_mark_eV": -6.0, "upper_mark_eV": -0.7}}, "states_at_the_fermi_level_per_eV_per_atom": 0.41, "mean_states_per_eV_per_atom_in_ranges_from_the_fermi_level": {"−1.5 to 0 eV": 0.39, "−0.3 to 0 eV": 0.44, "0 to 0.3 eV": 0.4, "0 to 1.5 eV": 0.32}, "shares_at_the_fermi_level_percent": {"Ca 3d": 35, "Si 3p": 24, "Cu 3d": 11, "the rest": 29}, "states_at_the_fermi_level_per_eV_per_atom_of_its_element": {"Ca 3d": 0.58, "Cu 3d": 0.094, "Si 3p": 0.39}}, "ground_state": {"method": "r²SCAN", "program": "our DFT code", "energy_above_hull_meV_per_atom": 51, "magnetic_order": "none"}, "notes_on_the_results": {"notes": ["Within 1.5 eV of the Fermi level the density of states, per eV and atom and averaged over about 0.1 eV, is highest (0.47) at −1.00 eV. Within 1.5 eV of the Fermi level it is lowest (0.20) at +1.35 eV.", "The remaining notes are on the crystal's structure and ground state.", "The crystal lies 51 meV per atom above another structure of this formula, one from Alexandria in space group P6_3/mmc."]}, "run_times": {"this_property": ["Our DFT code, r²SCAN single point with density of states, 2 runs (8 atoms, 500 k-points, 3,240-point k-mesh for the density of states): 34 to 57 s each on 16 vCPUs (Intel Xeon).", "Of these, the runs added for the analysis of the shells (methods run: r²SCAN) used 15 vCPU-minutes.", "Of these, the runs added for the analysis of the Fermi level (methods run: r²SCAN) used 9.1 vCPU-minutes.", "A calculation may also rest on runs that weren't added for it."]}}